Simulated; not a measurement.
{"material": "amorphous Si₈₆Zr₁₄ oxynitride with 66% N", "family": "silicate glasses and oxynitrides", "design": {"base": "Si", "second": "Zr", "second_percent": 14, "third": null, "third_percent": 0, "fourth": null, "fourth_percent": 0, "nitrogen": 66}, "nominal_atomic_percent": {"N": 39.64, "O": 20.42, "Si": 34.35, "Zr": 5.59}, "method": "One cell of this glass, which learned potentials quenched from the melt and DFT then relaxed. One cell's values scatter about the glass's. Springs kept the hot anions from pairing. So fast a quench leaves more disorder than a real glass has, and the composition may really crystallise or unmix. VASP then calculated the cells in r²SCAN+rVV10 at one k-point, without spin. A cell counts as relaxed if no force is over 0.15 eV/Å. A learned potential proposes how the ions follow a strain or a field, and directions in which it slides are pinned. That can leave one cell's modulus a fifth too high. The moduli are Voigt's averages, an upper bound. Neighbours are counted within 1.32 times the cation's usual distance to its three nearest anions, and their means are over the cations. The mean bond length averages each kind of bond's median. The formation energy is from the elements' crystals and molecules, whose runs had their own cutoff and k-meshes, with no correction. The electrons' responses are plain r²SCAN's. The spectrum is of independent electrons on a finer mesh, with the empty bands raised by HSE06's shift. Tauc's line is fitted where α is 30,000 to 200,000 per cm, and no gap is given where it ends well below the cells' lowest transitions. The index is at 633 nm, from ε∞ in a finite field, with that spectrum's dispersion.", "check_against_measurements": {"summary": "Against measurements on dense films and bulk glasses of oxides and oxynitrides, this method's mean error, and its root-mean-square error in a change, were: density 1% low and 5% (45 cases); Young's modulus 18% low and 21% (29 cases); index 1% high and 3% (34 cases); dielectric constant κ 3% low and 37% (76 cases); Tauc gap 13% low and 23% (31 cases, and 1 with no value). Over amorphous materials of all sorts, they were 1% high and 2% for 50 bond lengths, and 1% high and 13% for 53 coordination numbers. No formation energy or thermal conductivity was compared.", "properties": {"density": {"bar": "met", "least_change_taken_as_resolved": "12%"}, "Young's modulus": {"bar": "missed, with an error in a change of 21% (23% among films), against a bar of 11% and 64% for predicting no change", "least_change_taken_as_resolved": "26%"}, "refractive index": {"bar": "missed, with an error in a change of 4.1% among films, against a bar of 3.5% and 19% for predicting no change", "least_change_taken_as_resolved": "7%"}, "dielectric constant κ": {"bar": "missed, with an error in a change of 37% (45% among films), against a bar of 15% and 90% for predicting no change", "least_change_taken_as_resolved": "57%"}, "Tauc gap": {"bar": "missed, with an error in a change of 23%, against a bar of 9% and 39% for predicting no change", "least_change_taken_as_resolved": "26%"}, "mean bond length": {"bar": "missed, with an error in a change of 2.7% among films, against a bar of 2% and 22% for predicting no change", "least_change_taken_as_resolved": "4%"}, "mean coordination number": {"bar": "missed, with an error in a change of 13% (15% among films), against a bar of 10% and 69% for predicting no change", "least_change_taken_as_resolved": "17%"}}}, "atoms_in_the_cell": {"N": 40, "O": 20, "Si": 34, "Zr": 6}, "density_g_per_cm3": 3.409, "youngs_modulus_gpa": 212.801, "mean_coordination": 4.25, "mean_bond_length_angstrom": 1.806, "formation_energy_ev_per_atom": -1.747, "static_dielectric_constant": 8.965, "refractive_index": 2.015, "tauc_gap_ev": 3.694, "bulk_modulus_gpa": 157.834, "shear_modulus_gpa": 83.432, "electronic_dielectric_constant": 3.924, "hse06_gap_between_levels_at_gamma_ev": 4.054, "failures": [], "structure_from_the_learned_potential": {"cubic_cell_side_angstrom": 10.52, "positions_angstrom": {"N": [[7.053, 6.978, 5.923], [2.35, 1.854, 6.117], [6.531, 3.401, 2.151], [0.714, 1.103, 8.313], [5.664, 8.61, 0.524], [3.324, 3.566, 3.955], [3.048, 7.655, 7.319], [3.296, 9.297, 2.121], [6.809, 4.386, 9.878], [8.207, 4.531, 4.428], [8.477, 0.753, 6.764], [5.332, 0.799, 2.864], [5.827, 4.561, 4.736], [3.633, 4.068, 6.589], [6.676, 9.921, 5.294], [4.227, 10.316, 9.993], [7.252, 2.047, 4.473], [3.464, 2.558, 9.279], [8.468, 8.848, 7.456], [9.113, 8.91, 4.82], [4.485, 8.57, 5.14], [9.956, 4.517, 2.009], [9.764, 6.437, 7.098], [10.477, 1.516, 2.024], [3.099, 7.704, 10.251], [8.554, 2.456, 8.635], [0.225, 5.129, 4.713], [4.083, 5.714, 8.528], [2.494, 1.021, 3.562], [4.219, 4.521, 1.108], [1.233, 5.666, 9.463], [5.18, 8.555, 8.211], [6.67, 6.122, 1.065], [0.692, 9.8, 6.526], [0.024, 2.155, 4.74], [6.912, 8.126, 3.243], [6.194, 2.26, 7.828], [0.134, 3.721, 7.612], [1.569, 5.662, 6.771], [9.305, 6.786, 2.856]], "O": [[2.514, 5.834, 2.888], [4.745, 7.044, 2.612], [3.688, 6.097, 5.271], [3.244, 1.414, 1.223], [9.117, 6.165, 10.514], [0.103, 3.022, 10.281], [9.529, 0.079, 10.301], [1.051, 7.698, 4.893], [7.47, 6.714, 8.709], [7.794, 1.052, 1.54], [7.492, 4.459, 7.026], [9.109, 9.432, 2.097], [0.774, 7.07, 1.106], [3.319, 10.403, 7.204], [0.612, 10.013, 3.737], [5.626, 1.876, 0.293], [1.85, 3.634, 1.507], [0.595, 8.348, 9.306], [6.949, 10.499, 9.104], [4.732, 1.457, 5.283]], "Si": [[0.422, 6.422, 5.765], [1.693, 0.525, 7.014], [3.248, 5.944, 6.958], [1.414, 7.247, 10.132], [7.183, 3.543, 8.446], [5.718, 9.527, 9.524], [0.385, 5.402, 8.019], [8.183, 7.22, 7.323], [6.075, 0.809, 4.472], [9.538, 5.189, 3.556], [6.077, 7.528, 1.828], [8.207, 9.754, 6.051], [0.267, 9.173, 5.064], [0.265, 3.13, 1.368], [5.942, 4.531, 0.951], [4.057, 8.915, 6.823], [4.099, 1.435, 10.383], [6.349, 1.712, 1.732], [3.96, 7.41, 8.763], [7.108, 5.301, 5.611], [4.202, 4.552, 5.062], [6.896, 3.571, 3.784], [9.964, 6.171, 1.384], [9.257, 0.366, 1.334], [3.023, 4.392, 2.376], [8.639, 8.345, 3.23], [3.615, 0.41, 2.449], [10.32, 2.475, 8.774], [3.915, 8.975, 0.578], [6.179, 8.306, 4.849], [7.554, 5.936, 10.12], [0.722, 1.109, 3.536], [7.493, 1.168, 8.123], [3.266, 1.939, 4.671]], "Zr": [[4.166, 2.236, 7.411], [8.892, 2.565, 5.792], [10.08, 9.783, 8.512], [1.349, 3.71, 5.846], [3.058, 4.51, 9.863], [3.191, 7.619, 3.585]]}}, "structure_relaxed_by_dft": {"cubic_cell_side_angstrom": 10.509, "positions_angstrom": {"N": [[7.05, 6.969, 5.914], [2.361, 1.854, 6.11], [6.532, 3.395, 2.157], [0.73, 1.109, 8.305], [5.65, 8.595, 0.52], [3.327, 3.56, 3.944], [3.038, 7.638, 7.302], [3.283, 9.282, 2.117], [6.791, 4.382, 9.868], [8.204, 4.52, 4.427], [8.491, 0.751, 6.757], [5.331, 0.793, 2.858], [5.826, 4.544, 4.752], [3.62, 4.068, 6.575], [6.669, 9.91, 5.293], [4.221, 10.308, 9.977], [7.256, 2.037, 4.481], [3.454, 2.571, 9.265], [8.454, 8.846, 7.453], [9.108, 8.893, 4.815], [4.479, 8.567, 5.13], [9.943, 4.512, 2.002], [9.75, 6.443, 7.088], [10.463, 1.515, 2.024], [3.09, 7.688, 10.237], [8.546, 2.444, 8.64], [0.224, 5.128, 4.706], [4.082, 5.698, 8.527], [2.492, 1.018, 3.561], [4.218, 4.51, 1.115], [1.23, 5.653, 9.46], [5.169, 8.546, 8.197], [6.655, 6.12, 1.061], [0.687, 9.806, 6.512], [0.043, 2.173, 4.744], [6.903, 8.132, 3.237], [6.186, 2.249, 7.832], [0.111, 3.715, 7.599], [1.562, 5.654, 6.773], [9.288, 6.778, 2.852]], "O": [[2.499, 5.827, 2.873], [4.739, 7.029, 2.623], [3.68, 6.092, 5.255], [3.227, 1.408, 1.216], [9.102, 6.161, 10.495], [0.099, 3.025, 10.268], [9.527, 0.096, 10.279], [1.062, 7.693, 4.888], [7.453, 6.706, 8.696], [7.789, 1.055, 1.525], [7.51, 4.439, 7.024], [9.104, 9.421, 2.084], [0.762, 7.082, 1.106], [3.318, 10.388, 7.192], [0.614, 10.004, 3.73], [5.606, 1.89, 0.294], [1.844, 3.626, 1.511], [0.589, 8.334, 9.286], [6.943, 10.485, 9.098], [4.739, 1.46, 5.277]], "Si": [[0.423, 6.416, 5.759], [1.699, 0.532, 7.003], [3.248, 5.927, 6.954], [1.41, 7.236, 10.12], [7.175, 3.526, 8.445], [5.708, 9.51, 9.513], [0.374, 5.394, 8.017], [8.176, 7.218, 7.317], [6.078, 0.804, 4.465], [9.531, 5.183, 3.549], [6.067, 7.526, 1.829], [8.201, 9.743, 6.043], [0.269, 9.165, 5.056], [0.259, 3.123, 1.366], [5.941, 4.522, 0.959], [4.051, 8.894, 6.808], [4.084, 1.435, 10.366], [6.341, 1.708, 1.727], [3.953, 7.395, 8.746], [7.11, 5.293, 5.613], [4.198, 4.548, 5.051], [6.893, 3.558, 3.791], [9.949, 6.167, 1.379], [9.254, 0.369, 1.331], [3.023, 4.382, 2.38], [8.63, 8.341, 3.226], [3.608, 0.406, 2.443], [10.311, 2.466, 8.765], [3.897, 8.965, 0.574], [6.166, 8.296, 4.842], [7.534, 5.931, 10.108], [0.728, 1.115, 3.537], [7.492, 1.158, 8.11], [3.271, 1.937, 4.661]], "Zr": [[4.164, 2.236, 7.401], [8.888, 2.578, 5.802], [10.074, 9.775, 8.492], [1.347, 3.707, 5.838], [3.049, 4.504, 9.876], [3.173, 7.607, 3.578]]}}, "run_times": ["melt and quench on the learned potential PET-MAD-S 1.6 (with VASP's single points, to correct its pressure), 6 runs (98 to 100 atoms): 4,795 to 6,872 s each on 4 vCPUs (AMD EPYC).", "r²SCAN+rVV10 relaxation in VASP, 6 runs (98 to 100 atoms): 210 to 753 s each on 16 vCPUs (AMD EPYC, Intel Xeon).", "r²SCAN response to a field in VASP, 4 runs (98 to 100 atoms): 608 to 1,506 s each on 16 vCPUs (AMD EPYC, Intel Xeon).", "r²SCAN+rVV10 force constants in VASP, 4 runs (98 to 100 atoms): 392 to 636 s each on 16 vCPUs (AMD EPYC, Intel Xeon).", "r²SCAN+rVV10 elastic constants in VASP, 6 runs (98 to 100 atoms): 436 to 1,231 s each on 16 vCPUs (AMD EPYC, Intel Xeon).", "HSE06 levels in VASP, 4 runs (98 to 100 atoms): 84 to 154 s each on 16 vCPUs (AMD EPYC, Intel Xeon).", "r²SCAN optical spectrum in VASP, 4 runs (98 to 100 atoms): 380 to 672 s each on 16 vCPUs (AMD EPYC, Intel Xeon)."]}